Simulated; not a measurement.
{"formula": "Ag0.1Cu0.9GaO2", "space_group": "R-3m", "property": "random alloy", "of": {"alloy": "Ag1-xCuxGaO2", "x": 0.9}, "method": {"name": "r²SCAN on a special quasirandom cell of 120 atoms, at 0 K and without the entropy of mixing; the gap is HSE06's without spin–orbit coupling, self-consistent on one k-point, plus what a dense mesh adds in the end members, and with degenerate band edges averaged", "program": "The DFT code, and icet 4.0 for the arrangement", "known_error": "In our tests on 80 compounds of Cu or Ag, HSE06 missed the measured gap by 0.35 eV on average, and was usually too narrow."}, "notes": ["In our tests two codes' mixing energies differed by up to 1.3 meV per atom, which here would be 0.06 eV in the interaction parameter.", "The cell holds only 3 Ag atoms, so it is a rough stand-in for a random alloy, above all for the bowing.", "The distances are means over each shared site's 2 nearest atoms.", "The formation energy is relative to fcc Ag, fcc Cu, α-Ga and O₂ molecules.", "r²SCAN binds monovalent Cu in oxides too weakly against divalent Cu and the metal, by about 0.1 eV for each Cu atom in our test against measurement. So it makes Cu₂O unstable against CuO and Cu, though the real one is stable.", "Coordinates of k are in the reciprocal axes of the conventional cell."], "structure": {"cell": {"a": 2.967, "c": 17.298}, "sites": [[{"Ag": 0.1, "Cu": 0.9}, "3a", 0, 0, 0], ["Ga", "3b", 0, 0, 0.5], ["O", "6c", 0, 0, 0.1084]], "relaxed_in": "r²SCAN", "starting_structure": "one between the relaxed AgGaO2 and CuGaO2, both begun in the structure of AgGaO2, which is a calculated one from the Open Quantum Materials Database"}, "values": {"band_gap_eV": 2.37, "band_gap_with_spin_orbit_eV": 2.36, "gap_type": "indirect", "valence_top_at": "near k = (0.27, 0.33, 1.48)", "conduction_bottom_at": "Γ", "least_direct_gap_at_the_points_calculated_eV": 3.72, "bowing_at_this_x_eV": 0.52, "end_members_gaps_in_this_structure_eV": {"AgGaO2": 2.02, "CuGaO2": 2.45}, "mixing_energy_meV_per_atom": 4.6, "interaction_parameter_eV_per_shared_site": 0.203, "formation_energy_eV_per_atom": -1.496, "density_g_per_cm3": 6.41, "volume_Å3_per_atom": 10.99, "volume_above_vegards_law_percent": 0.0, "mean_nearest_neighbour_distances_Å": {"Ag–O": 2.04, "Cu–O": 1.86}}, "ground_state": {"method": "r²SCAN", "program": "dft", "energy_above_hull_meV_per_atom": 11}, "notes_on_the_results": {"notes": ["The bowing is of the gap from near k = (0.27, 0.33, 1.48) to Γ, which is 2.10 eV in AgGaO2 and 2.45 in CuGaO2.", "Among measured and predicted phases the hull is of CuGaO2 (R-3m), Ga2O3 (C2/m), CuO (C2/c) and Ag, and lies 6 meV per atom below the end members in this structure, from which the mixing energy is taken.", "The structure is the supercell's average, in AgGaO2's symmetry, and the atoms lie up to 0.17 Å from its sites. A learned potential took the relaxation's first steps, and DFT finished it."]}, "run_times": {"this_property": ["r²SCAN single point, 6 runs: from 3 s (4 atoms, 200 k-points, light settings) to 6 s (4 atoms, 240 k-points) on 4 vCPUs, summing to 28 s.", "r²SCAN relaxation (4 atoms, 256 k-points, 6 steps): 5 s on 4 vCPUs (Intel Xeon 6975P-C).", "r²SCAN single point with band energies, 2 runs (4 atoms, 256 k-points): 6 s (bands at 150 k-points) and 6 s (bands at 21 k-points) on 4 vCPUs (AMD EPYC).", "The learned potential PET-MAD, first guess at the structure, which DFT may not use (4 atoms): 11 s on 4 vCPUs (AMD EPYC).", "r²SCAN single point, 3 runs (4 atoms): from 3 s (240 k-points) to 4 s (1,323 k-points) on 4 vCPUs (AMD EPYC), summing to 11 s.", "r²SCAN relaxation (4 atoms, 256 k-points, 5 steps): 5 s on 4 vCPUs (AMD EPYC).", "r²SCAN relaxation (120 atoms, 2×2×2 k-mesh, 3 steps): 45 s on 16 vCPUs (AMD EPYC).", "r²SCAN single point with band energies, 4 runs (4 atoms): from 2 s (30 k-points, bands at 4 k-points) to 3 s (256 k-points, bands at 25 k-points) on 4 vCPUs (AMD EPYC), summing to 10 s.", "r²SCAN single point with band energies (120 atoms, 1 k-point, bands at 16 k-points): 86 s on 16 vCPUs (AMD EPYC).", "The learned potential PET-MAD, relaxations of the shaken end members, with the choice of their supercell (120 atoms): 56 s on 4 vCPUs (AMD EPYC).", "HSE06 single point with band energies, 4 runs (4 atoms, bands at 4 k-points): from 6 s to 12 s (both of those: 30 k-points) on 16 vCPUs, summing to 39 s.", "icet and the learned potential PET-MAD, search for a special quasirandom structure, and its relaxation to start DFT from (120 atoms): 32 s on 4 vCPUs (AMD EPYC).", "r²SCAN+SOC single point with band energies, 2 runs (4 atoms, 30 k-points, bands at 4 k-points): 3 s each on 4 vCPUs (AMD EPYC).", "HSE06 single point with unfolded bands (120 atoms, 1 k-point, bands at 4 k-points): 76 min on 16 vCPUs (Intel Xeon).", "Together these used 21 vCPU-hours.", "Its runs, timed or not, include those on its pure end members."]}}